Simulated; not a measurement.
{"formula": "SrRuTaO6", "space_group": "P312", "property": "band gap and magnetic moments under pressure", "method": {"name": "r²SCAN, from cells of slightly less and more volume with the shape and atoms relaxed, at 0 K", "program": "dft", "known_error": "In our tests of r²SCAN on nine mostly stiff crystals without moments, the gap's dE/d ln V was on average 1.0 eV from the measured one and its dE/dP 7 meV per GPa, though a soft crystal's error per GPa can be many times that, and those tests say nothing of a magnet's slopes."}, "notes": ["The slopes leave out spin–orbit coupling, which can change them.", "The remaining notes are on the crystal's structure and ground state.", "The magnetic orders were compared without spin–orbit coupling, which is strong on Ru, and can change which is lowest.", "r²SCAN can choose the wrong magnetic order, or give one to a crystal that really has none."], "caution": "Some of these results are doubtful; see the notes after them.", "values": {"gap_slope_with_pressure_meV_per_GPa": -0.8, "gap_slope_with_log_volume_eV": 0.07, "least_direct_gap_slope_with_log_volume_eV": 0.05, "log_moment_slope_with_log_volume": 0.05, "hydrostatic_bulk_modulus_GPa": 93.6}, "structure": {"cell": {"a": 5.239, "c": 5.355}, "sites": [["Sr", "1a", 0, 0, 0], ["Ru", "1d", "1/3", "2/3", 0.5], ["Ta", "1f", "2/3", "1/3", 0.5], ["O", "6l", 0.0046, 0.3794, 0.297]], "relaxed_in": "r²SCAN", "starting_structure": "a calculated one from the Alexandria database"}, "ground_state": {"method": "r²SCAN", "program": "dft", "energy_above_hull_meV_per_atom": 51, "band_gap_eV": 1.55, "band_gap_with_spin_orbit_eV": 1.53, "magnetic_order": "antiferromagnetic"}, "notes_on_the_results": {"notes": ["With 2% less and more volume (steps of 0.02 in ln V), and the shape and atoms relaxed, in the same magnetic order, the pressure changes by +1.95 and −1.79 GPa, which is a bulk modulus of 93.6 GPa. Each 1% of volume changes a by 0.15% and c by 0.71%.", "The r²SCAN gap changes by −2 meV when squeezed and by +1 meV when stretched, so dE/d ln V is 0.07 eV and dE/dP is −0.8 meV per GPa.", "The least direct gap changes by −2 meV when squeezed and by 0 meV when stretched, so its dE/d ln V is 0.05 eV and its dE/dP is −0.5 meV per GPa. The two sides differ, so that slope is rough.", "The integral of the spin density's size, which is 0.34 μB per atom, changes by −0.11% when squeezed and by +0.09% when stretched, so d ln m/d ln V is 0.05.", "A slope of under 1 eV in the volume is within the method's error, so even its sign is unsure.", "The remaining notes are on the crystal's structure and ground state.", "A non-collinear magnetic order, of which none was calculated, is likely to be lower.", "Without a U, the gap in r²SCAN of a compound with moments on an open d shell can be several times too narrow."]}, "run_times": {"this_property": ["r²SCAN relaxation in a fixed cell, 7 runs (18 atoms, 144 k-points, spin-polarised): from 25 s (2 steps) to 49 s (5 steps) on 16 vCPUs (AMD EPYC), summing to 4.5 min.", "r²SCAN single point with band energies, 3 runs (18 atoms, 144 k-points, spin-polarised): from 25 s to 30 s (both of those: bands at 41 k-points) on 16 vCPUs (AMD EPYC), summing to 84 s.", "Together these used 94 vCPU-minutes."]}}